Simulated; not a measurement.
{"formula": "RbK2RuO4", "space_group": "I-4", "property": "a calculation that gave no result", "of": {"calculation": "magnetocrystalline anisotropy", "settings": {"functional": "r2SCAN", "self-consistent": false}}, "method": {"name": "magnetocrystalline anisotropy, for the crystal as relaxed in r²SCAN", "program": "dft"}, "notes": ["The remaining notes are on the crystal's structure and ground state.", "r²SCAN can choose the wrong magnetic order, or give one to a crystal that really has none."], "caution": "The crystal's structure or ground state is in some doubt; see the notes after the results.", "structure": {"cell": {"a": 6.184, "c": 8.49}, "sites": [["Rb", "2a", 0, 0, 0], ["K", "2b", 0, 0, 0.5], ["K", "2c", 0, 0.5, 0.25], ["Ru", "2d", 0, 0.5, 0.75], ["O", "8g", 0.1825, 0.2965, 0.6695]], "relaxed_in": "r²SCAN", "starting_structure": "a calculated one from the Alexandria database"}, "ground_state": {"method": "r²SCAN", "program": "dft", "energy_above_hull_meV_per_atom": 79, "magnetic_order": "antiferromagnetic"}, "notes_on_the_results": {"notes": ["The anisotropy is not settled, since second variation couldn't be solved, and self-consistent runs alone aren't made for an order of so low a symmetry. The finest k-mesh has 63 points, with a smearing of 0.05 eV.", "The remaining notes are on the crystal's structure and ground state.", "Without a U, the gap in r²SCAN of a compound with moments on an open d shell can be several times too narrow.", "The ground state leaves out spin–orbit coupling, which is strong on Ru, and can change or remove the moments, and with them the order and any gap."]}, "run_times": {"this_calculation": ["r²SCAN single point with force-theorem magnetic anisotropy, stopped by an error (16 atoms, 63 k-points, spin-polarised): 1.7 min on 16 vCPUs (Intel Xeon).", "r²SCAN single point (16 atoms, 63 k-points, spin-polarised): 14 s on 16 vCPUs (AMD EPYC).", "pymatgen, Ewald sums of magnetic dipoles: 1 s on 4 vCPUs (AMD EPYC).", "Together these used 31 vCPU-minutes."]}}